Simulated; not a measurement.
{"formula": "PdTe2Se4", "space_group": "Cmmm", "property": "relaxed structure and formation energy", "method": {"name": "r²SCAN+rVV10", "program": "dft"}, "notes": ["The values with spin–orbit coupling rest on a further run, with no atom moved. All the others leave it out.", "The hull is built from a list of measured and predicted phases of these elements, in the same method. Most of those were relaxed by a learned potential and then loosely by DFT, which in a few left the potential's cell as it was.", "In our tests the cohesive energies of 22 transition metals missed by 0.4 eV per atom on average, and a compound carries its elements' errors in proportion.", "The states at the Fermi level are averaged over about 0.1 eV.", "A label such as Se1 counts that element's sites, in the structure's order.", "The formation energy is relative to fcc Pd (ferromagnetic in r²SCAN+rVV10, unlike the real metal; the moments lower that metal by about 10 meV per Pd atom), trigonal Te and trigonal Se.", "Our list of phases has no other structure of this formula, so none was compared."], "structure": {"cell": {"a": 8.696, "b": 11.181, "c": 3.879}, "sites": [["Pd", "2a", 0, 0, 0], ["Te", "4f", 0.25, 0.25, 0.5], ["Se", "4h", 0.1993, 0, 0.5], ["Se", "4i", 0, 0.2329, 0]], "relaxed_in": "r²SCAN+rVV10", "before_relaxation": {"source": "a calculated one from the Alexandria database", "space_group": "Cmmm", "cell": {"a": 8.826, "b": 11.239, "c": 3.936}, "sites": [["Pd", "2a", 0, 0, 0], ["Te", "4f", 0.25, 0.25, 0.5], ["Se", "4h", 0.1966, 0, 0.5], ["Se", "4i", 0, 0.2313, 0]]}}, "values": {"formation_energy_eV_per_atom": -0.039, "energy_above_hull_meV_per_atom": 112, "cohesive_energy_eV_per_atom": 2.93, "band_gap_eV": 0.0, "states_at_fermi_level_per_eV_per_atom": 0.49, "unenhanced_sommerfeld_coefficient_mJ_per_K2_per_mol_of_atoms": 1.14, "density_g_per_cm3": 5.97, "volume_Å3_per_atom": 26.94, "magnetic_order": "none", "formation_energy_with_spin_orbit_eV_per_atom": -0.036, "band_gap_with_spin_orbit_eV": 0.0, "states_at_fermi_level_with_spin_orbit_per_eV_per_atom": 0.49, "dimensions_of_bonding": 3, "is_polar": false, "nearest_neighbours_Å": {"Pd–Se": 2.6, "Te–Se": 2.83}, "neighbours": {"Pd": "6 Se at 2.60 Å [PdSe₆ octahedron, angles 84 to 96°]", "Te": "6 Se (2 at 2.83 and 4 at 2.92 Å) [TeSe₆ octahedron, angles 80 to 100°]", "Se1": "2 Pd at 2.60 Å and 2 Te at 2.83 Å", "Se2": "1 Pd at 2.60 Å and 4 Te at 2.92 Å"}, "shortest_distances_of_other_pairs_Å": {"Pd–Pd": 3.88}, "lowest_mixture_of_other_formulas": [{"formula": "TeSe2", "space_group": "C2", "share_of_atoms": 0.429, "formation_energy_eV_per_atom": -0.014, "structure_is_from": "the Materials Project"}, {"formula": "PdTeSe", "space_group": "P3m1", "share_of_atoms": 0.429, "formation_energy_eV_per_atom": -0.34, "structure_is_from": "the Materials Project"}, {"formula": "Se", "share_of_atoms": 0.143}], "energy_above_that_mixture_meV_per_atom": 112}, "notes_on_the_results": {"notes": ["DFT reaches this structure both by itself and after a learned potential has taken the relaxation's first steps. No distortion of lower symmetry was looked for, except any that an order of spins or orbitals brings, so the crystal may be unstable against one.", "Through its 6 Se, Pd shares edges with 2 Pd and 8 Te. Through its 6 Se, Te shares edges with 4 Pd and 4 Te, and corners with 6 Te (Te–Se–Te 162 to 173°).", "Weak moments appear on a coarse mesh of k-points, but not on the finest."], "on_the_method": {"known_error": "On compounds with a large volume per atom in our tests, it missed measured formation enthalpies by 0.06 eV per atom and volumes by 1.7% on average. Its competing phases and elements may have used any of our builds. Put on one zero, their energies agreed within 0.13 meV per atom in nine of ten, but about one magnetic run in fifty ended in another state."}}, "run_times": {"relaxation_and_ground_state": ["The learned potential PET-MAD, first guess at the structure, which DFT may not use (7 atoms): 10 s on 4 vCPUs (Intel Xeon).", "r²SCAN+rVV10 single point, 16 runs (7 atoms): from 8 s (168 k-points, light settings) to 35 s (256 k-points, spin-polarised, light settings) on 4 vCPUs (AMD EPYC), summing to 4.5 min.", "r²SCAN+rVV10 single point, 13 runs (spin-polarised): from 8 s (7 atoms, 320 k-points, light settings) to 34 s (14 atoms, 252 k-points) on 16 vCPUs (AMD EPYC), summing to 3.0 min.", "r²SCAN+rVV10 relaxation, 11 runs: from 12 s (7 atoms, 240 k-points, 6 steps) to 2.0 min (14 atoms, 252 k-points, spin-polarised, 8 steps) on 16 vCPUs (AMD EPYC), summing to 7.9 min.", "r²SCAN+rVV10 single point with band energies (7 atoms, 240 k-points, bands at 208 k-points): 12 s on 16 vCPUs (AMD EPYC).", "r²SCAN+rVV10 single point with density of states (7 atoms, 96 k-points, 768-point k-mesh for the density of states): 10 s on 16 vCPUs (AMD EPYC).", "r²SCAN+rVV10+SOC single point with density of states (7 atoms, 96 k-points, 768-point k-mesh for the density of states): 21 s on 16 vCPUs (AMD EPYC).", "Together these used 3.4 vCPU-hours."]}}